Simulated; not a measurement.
{"formula": "Hf2(CN2)N2", "space_group": "P-3m1", "property": "point defect", "of": {"defect": "Zr on Hf's site"}, "method": {"name": "r²SCAN supercell at one k-point, searched from several starting structures in PBEsol, corrected for its size, and set against HSE06's band edges", "program": "VASP 6.6.1, with our DFT code for the band edges and the permittivity, and pydefect 0.10.1 for the correction", "known_error": "Twenty-nine levels of Ti to Cu, nearly all in tetrahedral semiconductors, were 0.2 eV from measured ones on average, but both in gaps of over 3.5 eV were 0.8 too high; formation energies were 0.5 eV off for Schottky and Frenkel pairs, nearly all in halides, and a like calculation of neutral oxygen vacancies was 0.8 eV off; those tests had no 4d or 5d guest."}, "notes": ["Charges from +2 to −2 were calculated, in a supercell of 63 atoms whose images lie 10.1 Å apart. There, at one mean-value k-point, away from Γ, VASP relaxed 17 defect structures with PBEsol, and then, with r²SCAN, the best at each charge that the defect held. A relaxation stops, often at its first step in the second functional, once it is predicted to gain under 4 meV more in the first or 8 meV in the second, and that gain is counted. One that runs out of steps may have up to 50 meV left. The size correction (after Kumagai and Oba) uses a static permittivity of 16.9 to 18.3 by axis.", "Where Zr has a partly filled d or f shell, its levels are less sure, since r²SCAN misplaces such a shell.", "The remaining notes are on the crystal's structure and ground state.", "The gap in r²SCAN is typically 20 to 30% too narrow, by our tests."], "caution": "Some of these results are doubtful; see the notes after them.", "values": {"host_band_gap_eV": 3.54, "stable_charges": [2, 0], "further_charges_may_be_stable": true, "transition_levels": [{"charges": "+2/0", "above_valence_band_eV": 0.03, "below_conduction_band_eV": 3.52}], "formation_energy_with_fermi_level_at_valence_band_top_eV": {"+2": 0.06, "0": 0.11, "-1": 4.04, "-2": 7.2}, "formation_energy_with_fermi_level_in_mid_gap_eV": 0.11, "growth_for_these_energies": {"chemical_potentials_from_elements_at_0_K_eV": {"Zr": -4.02, "Hf": -4.06}, "in_equilibrium_with": ["elemental C", "solid Hf₃N₄ from the Materials Project", "solid Zr₂(CN₂)N₂ from our own calculations"]}}, "structure": {"cell": {"a": 3.515, "c": 8.04}, "sites": [["Hf", "2d", "1/3", "2/3", 0.3358], ["C", "1a", 0, 0, 0], ["N", "2c", 0, 0, 0.1524], ["N", "2d", "1/3", "2/3", 0.6057]], "relaxed_in": "r²SCAN", "starting_structure": "a calculated one, made by putting other elements into a structure from the Materials Project or the Crystallography Open Database and relaxing it with the learned potential PET-OMat"}, "ground_state": {"method": "r²SCAN", "program": "our DFT code", "energy_above_hull_meV_per_atom": 0, "magnetic_order": "none"}, "notes_on_the_results": {"notes": ["Aligned by the mean electrostatic potential, HSE06's valence-band top lies 0.42 eV below r²SCAN's, and its conduction-band bottom 0.32 eV above r²SCAN's, whose gap is 2.81 eV with the supercell's settings. These values leave out spin–orbit coupling, which hardly changes the ground state's gap. Unless it is said below, a deep level stays put while those edges move, so its depth changes by that edge's shift.", "The level (+2/0) is where those two charges cross, but the charge +1 may be stable between them, since its electron might trap itself in so polar a crystal, and no distortion that would trap it was calculated. The charge of 0 may not be stable at all, since the state at a charge of +1 may lie lower. No negative state was found to be stable in the gap (though −2 misses by under 0.01 eV).", "At a charge of 0, it has 7 N at 2.09 to 2.54 Å, where Hf had 7 N at 2.08 to 2.51 Å. At a charge of +2, it has 7 N at 2.08 to 2.43 Å, where Hf had 7 N at 2.08 to 2.51 Å, and lies 0.4 Å off the site, and two N have formed a bond of 1.58 Å.", "At a charge of −2 it or the atoms near it can rearrange, but the best such structure that was found misses being stable by 0.00 eV where it comes nearest: it has 6 N at 2.14 to 2.49 Å and 1 C at 2.38 Å, where Hf had 7 N at 2.08 to 2.51 Å (of which 1 N is now 3.05 Å away), and lies 0.7 Å off the site.", "By these energies the crystal can't form from N₂ at 1000 K and 1 bar (−1.03 eV for N), so the growth that needs the least of that gas is taken, whether or not it is the best.", "These further numbers aren't settled. With a calculated band mass of 0.92 free-electron masses, a hydrogen-like model would bind the electron at a charge of +1 by roughly 0.17 eV.", "At a charge of −1, where it isn't stable, the last carriers may be the band's own, which only so small a cell holds near the defect. The level (+2/0) lies inside r²SCAN's own valence band, and would leave the gap if it moved with that edge to HSE06's. The level (+2/0) lies so near the valence-band top that the charge +2 may not be stable. An electron that might trap itself beside it wasn't sought. This Zr has no valence electron left to give once the defect's charge is 0, so at +2 the further holes are on the host's atoms. Only the nearest neighbours are listed, so longer bonds may be left out. HSE06 often makes so wide a gap too narrow, by a few tenths of an eV or, in the widest, by over 2 eV, so levels may lie further from one edge or both than is given, and one just inside the true gap may be missed. The edges' error also passes into the formation energies of charged states, and of those with a shallow or localised carrier."]}, "run_times": {"this_property": ["Our DFT code, r²SCAN single point (7 atoms, 144 k-points): 6 s on 4 vCPUs (AMD EPYC).", "Our DFT code, HSE06 single point with band energies (7 atoms, 144 k-points, bands at 1 k-point): 23 s on 16 vCPUs (AMD EPYC).", "Our DFT code, r²SCAN single point with band energies (7 atoms, 243 k-points, bands at 4 k-points): 6 s on 4 vCPUs (AMD EPYC).", "Our DFT code, r²SCAN DFPT Γ-point phonons, permittivity and Born charges with their ground state (7 atoms, 144 k-points, further k-points of its own for the field's response): 16 s on 16 vCPUs (AMD EPYC).", "pydefect, finite-size charge corrections, 19 runs: 2 to 3 s each on 4 vCPUs (AMD EPYC), summing to 53 s.", "Its runs, timed or not, include those on the perfect crystal, and any on an element, but not those behind its hull of competing phases."]}}